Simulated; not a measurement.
{"formula": "La6MoO12", "space_group": "R-3", "property": "refractive index and optical absorption", "method": {"name": "r²SCAN by independent particles, moved to HSE06's gap, without excitons, local fields, phonons or spin–orbit coupling", "program": "dft", "known_error": "In our tests on 54 crystals with direct gaps over 1.2 eV, it missed the refractive index measured below the gap by 3% on average, while Abbe numbers were about a quarter too high, and absorption near the edge was often only half the measured."}, "notes": ["r²SCAN misplaces the f levels of La, so the transitions from or to them are unreliable.", "The onsets share the error of HSE06's gap. In our tests on 25 oxides of early transition metals to which it gave 2 to 4 eV, HSE06 missed the measured gap, mostly an edge of absorption, by 0.4 eV on average, and was usually too wide.", "Coordinates of k are in the reciprocal axes of the conventional cell.", "The remaining notes are on the crystal's structure and ground state.", "The gap in r²SCAN is typically 20 to 30% too narrow, by our tests."], "values": {"refractive_index_at_long_wavelengths": 2.11, "electronic_permittivity": 4.45, "refractive_index_at_589_nm": 2.18, "refractive_index_at_589_nm_by_polarisation": {"across c": 2.2, "along c": 2.14}, "birefringence_at_long_wavelengths": 0.05, "birefringence_at_589_nm": 0.055, "abbe_number": 20, "onset_of_direct_absorption_at_1_per_μm_eV": 3.77, "onset_above_band_gap_eV": 0.05, "onset_of_direct_absorption_at_10_per_μm_eV": 4.02, "direct_absorption_at_589_nm_per_μm": 0, "efficiency_of_an_ideal_solar_cell_0.5_μm_thick_by_direct_absorption_percent": 0.3}, "structure": {"cell": {"a": 10.295, "c": 9.936}, "sites": [["La", "18f", 0.0481, 0.2565, 0.6487], ["Mo", "3a", 0, 0, 0], ["O", "18f", 0.0374, 0.2276, 0.4045], ["O", "18f", 0.0404, 0.1754, 0.8939]], "relaxed_in": "r²SCAN", "starting_structure": "a calculated one from the Alexandria database"}, "ground_state": {"method": "r²SCAN", "program": "dft", "energy_above_hull_meV_per_atom": 8, "magnetic_order": "none"}, "notes_on_the_results": {"notes": ["Every transition is moved up by 0.96 eV, which makes the least direct gap 3.75 eV, as in HSE06. The band gap in HSE06 is 3.72 eV, and without phonons nothing is absorbed between the two.", "The transition across r²SCAN's least direct gap, at the zone-boundary point k = (0.5, 0.5, 0), is forbidden or nearly so: its Kane energy 2|p|²/m is under 0.01 eV. No transition at that point up to 3.0 eV higher has a mean Kane energy of 1 eV.", "The polarisations' onsets lie close together: their spread, from where one reaches 1 per μm to where all do, is 0.03 eV.", "Up to 11 eV, the mean ε₂, smoothed, has peaks of 4.8 at 4.6 eV and 5.6 at 10.5 eV."]}, "run_times": {"this_property": ["HSE06 single point with band energies (19 atoms, 54 k-points, bands at 2 k-points): 87 s on 16 vCPUs (AMD EPYC).", "r²SCAN single point with independent-particle optics, 2 runs (19 atoms, 4×4×4 k-mesh): 21 s (1 k-point for the optics, 109 empty bands) and 6.9 min (140 empty bands) on 4 vCPUs (AMD EPYC).", "Together these used 52 vCPU-minutes."]}}